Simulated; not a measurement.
{"formula": "ZrNb2Si", "space_group": "Cmcm", "property": "orbital make-up of the electronic states", "method": {"name": "r²SCAN, with Löwdin's projections of the states", "program": "our DFT code", "known_error": "In our tests on 61 crystals, our DFT code and VASP agreed within 0.05 eV on a centre and 1 point on a share nine times in ten, but another choice of orbitals often changes a share by 10 to 60% of itself, and typically moves a centre by 0.1 eV, or by 0.3 for an early metal's d and 0.7 for a metal's p."}, "notes": ["Our DFT code projects the states on free atoms' orbitals, made orthogonal by Löwdin's method, and our own script averages over energy, so counts and shares are approximate.", "A shell's centre is the mean energy of the middle 80% of its filled states, over all its element's atoms, and its marks are the means around their 10% and 90% points. Its count includes its share of the bonds, so a formally empty shell has one too.", "Energies are from the Fermi level, and states are counted down to −17 eV. A shell may have gaps between its marks, so its centre is a mean and needn't be a level. Weight in a distant band can pull a mark far out, and the centre too.", "Densities of states are of both spins, and are converged to about 5%, except beside narrow peaks and in dips. Those at the Fermi level are averaged over about 0.1 eV, so beside a steep edge they take in its tail.", "The rest of the states lies in shells that aren't named, such as most elements' outer s, or in no orbital, as between the atoms. Most metals' empty p shells aren't projected on, so their neighbours' counts and shares take in part of that weight."], "values": {"filled_shells": {"Zr 4d": {"electrons_per_atom": 3.0, "centre_eV": -1.47, "lower_mark_eV": -4.2, "upper_mark_eV": -0.3}, "Nb 4d": {"electrons_per_atom": 4.3, "centre_eV": -1.71, "lower_mark_eV": -4.3, "upper_mark_eV": -0.4}, "Si 3p": {"electrons_per_atom": 2.9, "centre_eV": -2.97, "lower_mark_eV": -4.4, "upper_mark_eV": -0.9}}, "states_at_the_fermi_level_per_eV_per_atom": 0.76, "mean_states_per_eV_per_atom_in_ranges_from_the_fermi_level": {"−1.5 to 0 eV": 1.16, "−0.3 to 0 eV": 1.03, "0 to 0.3 eV": 0.66, "0 to 1.5 eV": 0.61}, "shares_at_the_fermi_level_percent": {"Nb 4d": 60, "Zr 4d": 24, "Si 3p": 6, "the rest": 10}, "states_at_the_fermi_level_per_eV_per_atom_of_its_element": {"Zr 4d": 0.74, "Nb 4d": 0.91, "Si 3p": 0.19}}, "structure": {"cell": {"a": 3.595, "b": 10.053, "c": 8.13}, "sites": [["Zr", "4c", 0, 0.047, 0.25], ["Nb", "8f", 0, 0.3549, 0.0495], ["Si", "4c", 0, 0.7601, 0.25]], "relaxed_in": "r²SCAN", "starting_structure": "a calculated one from the Alexandria database"}, "ground_state": {"method": "r²SCAN", "program": "our DFT code", "energy_above_hull_meV_per_atom": 96, "magnetic_order": "none"}, "notes_on_the_results": {"notes": ["Within 1.5 eV of the Fermi level the density of states, per eV and atom and averaged over about 0.1 eV, is highest (1.56) at −0.70 eV. It stays above half of that from −2.08 to −0.03 eV, which reaches beyond those 1.5 eV. Within 1.5 eV of the Fermi level it is lowest (0.38) at +0.60 eV."]}, "run_times": {"this_property": ["Our DFT code, r²SCAN single point with density of states (8 atoms, 605 k-points, 2,888-point k-mesh for the density of states): 40 s on 16 vCPUs (Intel Xeon)."]}}